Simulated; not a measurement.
{"formula": "RbNaS", "space_group": "P4/nmm", "property": "point defect", "of": {"defect": "interstitial H"}, "method": {"name": "HSE06 supercell at one k-point, with the atoms held where r²SCAN+rVV10 left them after a search in PBEsol, and corrected for its size", "program": "VASP 6.6.1, with our DFT code for the band gap and the permittivities, and pydefect 0.10.1 for the correction"}, "notes": ["Charges from +1 to −1 were calculated, in a supercell of 48 atoms whose images lie 12.0 Å apart. There, at one mean-value k-point, away from Γ, VASP relaxed ten defect structures with PBEsol, and then, with r²SCAN+rVV10, the best at each charge that the defect held. A relaxation stops, often at its first step in the second functional, once it is predicted to gain under 4 meV more in the first or 8 meV in the second, and that gain is counted. One that runs out of steps may have up to 50 meV left. The size correction (after Kumagai and Oba) uses a static permittivity of 6.9 to 7.6 by axis.", "Only its likeliest places were calculated, so a lower one may have been missed. Only the nearest neighbours are listed, so longer bonds may be left out.", "The remaining notes are on the crystal's structure and ground state.", "The gap in r²SCAN+rVV10 is typically 20 to 30% too narrow, by our tests."], "caution": "Some of these results are doubtful; see the notes after them.", "values": {"host_band_gap_eV": 3.46, "stable_charges": null, "transition_levels": [{"charges": "+1/-1", "above_valence_band_eV": null, "below_conduction_band_eV": null}]}, "structure": {"origin_choice": 2, "cell": {"a": 4.664, "c": 7.508}, "sites": [["Rb", "2c", 0.25, 0.25, 0.3509], ["Na", "2a", 0.75, 0.25, 0], ["S", "2c", 0.25, 0.25, 0.7943]], "relaxed_in": "r²SCAN+rVV10", "starting_structure": "a measured one from the Crystallography Open Database"}, "ground_state": {"method": "r²SCAN+rVV10", "program": "our DFT code", "energy_above_hull_meV_per_atom": 0, "magnetic_order": "none"}, "notes_on_the_results": {"notes": ["VASP then ran HSE06 on three of the defect's structures and on the perfect cell, with the atoms held. Those are the states that were stable in r²SCAN or might become so, and the hybrid hasn't tested any other charge. The valence-band top is the perfect cell's highest level, moved by r²SCAN's step from its k-point to the true top, and the gap of 3.5 eV is HSE06's by our DFT code.", "As the Fermi level rises through the gap, the defect's charge seems to go from +1 to −1. (+1/−1) isn't settled: at a charge of 0, the study in r²SCAN, with self-interaction taken out, traps its electron, and the hybrid binds it less than that study does, and by under 0.6 eV if at all, on a structure from that study. Whatever that state's energy, the charges +1 and −1 cross 2.45 eV above the valence-band top and 1.02 eV below the conduction-band bottom, so the donor level is at least that deep. The charge of −1 may not be stable at all, since the state at a charge of 0 may lie lower.", "Counting from the valence-band top, the study from r²SCAN+rVV10's energies, in the same gap, has (+1/0) at 2.00 eV; (0/−1) unsettled at 2.70 eV. That study's energy at a charge of 0 isn't plain r²SCAN's, whose self-interaction tends to spread a carrier. The trapped electron's energy is taken from its orbital, as calculated in the same structure without that carrier.", "At a charge of +1, it has 1 S at 1.36 Å. At a charge of −1, it has 4 Rb at 2.52 Å.", "With self-interaction taken out, the study in r²SCAN traps an electron 1.46 eV from the conduction-band bottom, at a charge of 0. Methods can differ by half an eV or more on such a carrier, even on one structure.", "These further numbers aren't settled. A state at a charge of 0 isn't counted, since a carrier is bound less than in r²SCAN with its self-interaction taken out. If it is counted, then by HSE06's own states, at +1, 0 and −1, the metastable (+1/0) lies 0.50 eV below the conduction-band bottom.", "HSE06 often makes so wide a gap too narrow, by a few tenths of an eV or, in the widest, by over 2 eV, so levels may lie further from one edge or both than is given, and one just inside the true gap may be missed.", "The remaining notes are on the crystal's structure and ground state.", "Learned potentials relaxed some other structures of this formula and put them higher, and DFT didn't calculate them, so one may still be lower."], "on_the_method": {"known_error": "This sort of defect wasn't checked systematically, but donors' levels deeper than 0.1 eV were 0.3 eV from measured ones on average, and anion vacancies' 0.5 eV."}}, "run_times": {"this_property": ["Our DFT code, r²SCAN single point, 2 runs (6 atoms): 6 s (75 k-points) and 9 s (256 k-points) on 4 vCPUs (AMD EPYC).", "Our DFT code, r²SCAN single point with band energies, 3 runs (6 atoms, 75 k-points): from 4 s (bands at 5 k-points) to 10 s (bands at 63 k-points) on 4 vCPUs (AMD EPYC), summing to 22 s.", "Our DFT code, HSE06 single point (6 atoms, 32 k-points): 8 s on 16 vCPUs (Intel Xeon).", "Our DFT code, r²SCAN single point with band energies (6 atoms, 128 k-points, bands at 4 k-points): 5 s on 4 vCPUs (Intel Xeon).", "Our DFT code, r²SCAN DFPT Γ-point phonons, permittivity and Born charges with their ground state (6 atoms, 75 k-points, further k-points of its own for the field's response): 22 s on 4 vCPUs (Intel Xeon).", "pydefect, finite-size charge corrections, 16 runs: 2 to 4 s each on 4 vCPUs, summing to 45 s.", "Its runs, timed or not, include those on the perfect crystal, and the semilocal search for the defect's structures."]}}